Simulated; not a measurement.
{"formula": "RbNdTe4", "space_group": "P4/nbm", "property": "band gap", "method": {"name": "HSE06, without phonons or spin–orbit coupling, but for the values that name the coupling", "program": "our DFT code", "known_error": "In our tests on six semiconductors with 4f electrons in the core, HSE06's gap was narrower than the measured one, mostly an edge of absorption, by 0.35 eV on average and by up to 0.6."}, "notes": ["HSE06's band edges were sought on its k-mesh, at points where the ground state's bands lie at or near their edges, and where its own levels pointed to a narrower gap. So a place that symmetry doesn't fix is usually taken from those bands, and is only rough.", "Real 4f levels can lie within the gap, and absorb light below it.", "Coordinates of k are in the reciprocal axes of the conventional cell.", "The remaining notes are on the crystal's structure and ground state.", "Nd is calculated as trivalent, with its 4f electrons held in the core, so their moment and levels are left out. Its PAW file is pslibrary's, regenerated with an added f projector that was set by agreement with VASP.", "The ground state's values with spin–orbit coupling are our DFT code's without it, plus the changes that VASP finds in r²SCAN, since our DFT code can't add it with our PAW files that hold 4f electrons in the core."], "structure": {"origin_choice": 2, "cell": {"a": 6.939, "c": 9.04}, "sites": [["Rb", "2a", 0.25, 0.25, 0], ["Nd", "2b", 0.25, 0.25, 0.5], ["Te", "8m", 0.1076, 0.8924, 0.2904]], "relaxed_in": "r²SCAN+rVV10", "starting_structure": "a measured one from the Crystallography Open Database"}, "values": {"band_gap_eV": 0.79, "gap_type": "indirect", "valence_top_at": "Γ", "conduction_bottom_at": "near k = (0.29, 0.29, 0)", "least_direct_gap_eV": 1.56, "least_direct_gap_at": "Γ", "band_gap_with_spin_orbit_eV": 0.74, "least_direct_gap_with_spin_orbit_eV": 1.5}, "ground_state": {"method": "r²SCAN+rVV10", "program": "our DFT code", "energy_above_hull_meV_per_atom": 0, "band_gap_eV": 0.45, "band_gap_with_spin_orbit_eV": 0.4, "magnetic_order_without_4f_moments": "none"}, "notes_on_the_results": {"notes": ["The gap with spin–orbit coupling is HSE06's, less the 0.05 eV that the coupling takes from the gap in VASP's r²SCAN on this structure. That is only an estimate. The least direct gap with it is estimated in the same way. The coupling can't be added in our DFT code, since our PAW files with 4f electrons in the core are only scalar-relativistic."]}, "run_times": {"this_property": ["Our DFT code, HSE06 single point with band energies (12 atoms, 32 k-points, bands at 1 k-point): 1.8 min on 16 vCPUs (AMD EPYC)."]}}